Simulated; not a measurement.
{"formula": "Mn2PtAl", "space_group": "I-4m2", "property": "plasma frequency and Fermi velocity", "method": {"name": "r²SCAN", "program": "The DFT code and BoltzTraP2 26.3.1", "known_error": "In our tests on 28 metals, its plasma frequencies missed the measured ones by 13% in the median and were mostly too high, most of all in the magnets Fe and FeSn, at 1.7 and 2.6 times the measured."}, "notes": ["BoltzTraP2 interpolated the bands from 518 irreducible k-points. The sums over the Fermi surface are at 300 K, without spin–orbit coupling, averaged over magnetic domains. The plasma frequency is Drude's, unscreened. All electrons are taken to have one mean free path λ, which isn't calculated. Correlations that make electrons heavier are left out.", "These are the figures of the magnetic order that is given, and can change much with that order.", "The remaining notes are on the crystal's structure and ground state.", "r²SCAN can give a metal moments that are too large, or that the real one lacks, and can choose the wrong order.", "r²SCAN's large moments on Mn made several metals' volumes over 5% too large in our tests."], "caution": "The crystal's structure or ground state is in some doubt; see the notes after the results.", "values": {"plasma_frequency_eV": 2.01, "rms_fermi_velocity_1e5_m_per_s": 2.22, "resistivity_times_mean_free_path_1e-16_ohm_m2": 29.7, "lowest_plasma_frequency_eV": 2.0, "highest_plasma_frequency_eV": 2.01, "resistivity_times_mean_free_path_along_best_axis_1e-16_ohm_m2": 28.5, "resistivity_times_mean_free_path_along_worst_axis_1e-16_ohm_m2": 32.5}, "structure": {"cell": {"a": 3.959, "c": 7.319}, "sites": [["Mn", "2a", 0, 0, 0], ["Mn", "2c", 0, 0.5, 0.25], ["Pt", "2b", 0, 0, 0.5], ["Al", "2d", 0, 0.5, 0.75]], "relaxed_in": "r²SCAN", "starting_structure": "a calculated one from the Alexandria database"}, "ground_state": {"method": "r²SCAN", "program": "dft", "energy_above_hull_meV_per_atom": 4, "magnetic_order": "antiferromagnetic"}, "notes_on_the_results": {"notes": ["The plasma frequency is 2.01 eV in the ab plane and 2.00 along c, with a root mean square of 2.01. On their own k-mesh, these sums have 0.45 states per eV and atom at the Fermi level.", "The resistivity times λ is 28.5 × 10⁻¹⁶ Ω m² in the ab plane and 32.5 along c, with a harmonic mean of 29.7.", "The remaining notes are on the crystal's structure and ground state.", "In its magnetic order, a distortion strains the crystal by up to 1.2% and shifts atoms by up to 0.04 Å, which is averaged out in the structure that is given."]}, "run_times": {"this_property": ["r²SCAN single point with band energies, 3 runs (8 atoms, 800 k-points, spin-polarised): from 18 s (bands at 202 k-points) to 49 s (bands at 518 k-points) on 16 vCPUs (AMD EPYC), summing to 99 s.", "BoltzTraP2, band interpolation and Boltzmann transport, 2 runs (8 atoms, 10 bands): 4 s (202 irreducible k-points) and 5 s (518 irreducible k-points) on 4 vCPUs (AMD EPYC).", "Together these used 27 vCPU-minutes."]}}